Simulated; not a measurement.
{"material": "Zr₃Cu₄Si₂ on c-BN(001)", "family": "contacts to nitride semiconductors", "design": {"semiconductor": "c-BN", "face": "(001)", "contact": "Zr3Cu4Si2"}, "name": "Zr₃Cu₄Si₂ on c-BN(001)", "semiconductor": "c-BN", "semiconductor_face": "(001)", "contact": "Zr3Cu4Si2", "contact_structure": "relaxed from COD 1539121", "contact_space_group": "P-62m", "spin": "none, so any magnetic order is left out", "terminating_element": null, "segregated_element": null, "method": "Periodic cells of alternating semiconductor and contact, each with two interfaces and its own orientation of the contact, which takes the strain. The learned potential PET-MAD chose each cell's endings and arrangement. Our DFT code then relaxed all but the semiconductor's middle in r²SCAN (PAW, 480 eV). A barrier joins r²SCAN's Fermi level to the bulk's HSE06 band edges through the electrostatic potential in that middle, with spin–orbit coupling in the valence edge. It and the interface energy are means of the cell's two interfaces. The interface energy is against the bulk semiconductor and the strained contact, whose strain energy is the learned potential's, at the chemical potentials given, which are in the middle of any range that is left free, and against the pure element for any added atoms. That with no reservoir has each cell at the potentials that favour it least, of those that the two crystals allow. A relaxation has settled once its forces are under 0.12 eV/Å and the next step promises under 0.03 eV, or once they are under 0.35 eV/Å and two steps have gained under 0.03 eV.", "check_against_measurements": {"summary": "This method failed its comparison with measurements on such contacts. Against published electron barriers of 13 contacts on GaN and AlN, it was 1.16 eV off (root mean square), though studies of n-type and p-type layers differ by more than that among themselves. Within one study, the difference between two contacts was 1.00 eV off, which is worse than the 0.42 eV of predicting none. AlGaN₂, BN, most compounds and interface energies are unchecked. That comparison came before the search was made to favour stoichiometric faces, and a rerun of most of its cases was still worse than predicting none. The calculated gaps of GaN and AlN are 3.15 and 5.61 eV, against a measured 3.43 (Liu et al., MRS Proceedings) and 6.02 (Physical Review B 82, 075208, 2010). So these values are this method's, and aren't known to be a real contact's.", "properties": {}}, "notes": ["every interface is clean and at 0 K; the search lets the outer 3 to 4 Å of each crystal mix, which for a reactive metal can take up most or all of the contact, as that may be only 11 Å thick", "the search is short and can miss the lowest arrangement, and the barriers have no image lowering or band bending", "the k-mesh is shifted to leave out the zone's centre, so states at a band's very edge aren't sampled; a negative barrier means that the Fermi level lies in the band, and its size is rough", "VASP supplied the band edges' small steps from the k-mesh to the true extrema, and the spin–orbit shift", "in choosing the cells, any more or less N than a stoichiometric face has was priced at whichever end of the semiconductor's range of chemical potentials favours it least"], "electron_barrier_eV": 3.24, "hole_barrier_eV": 2.54, "hse06_band_gap_eV": 5.78, "interface_energy_J_per_m2": 3.92, "interface_energy_with_no_reservoir_J_per_m2": 4.24, "values_are": "means over the cells", "cells_without_a_result": 0, "barrier_standard_error_eV": 0.23, "barrier_standard_error_is": "from the difference between a cell's two interfaces", "chemical_potentials_against_the_elements_eV": {"B": -1.32, "N": -1.32, "Zr": -0.57, "Cu": -0.42, "Si": -0.85}, "cells": [{"contact_face": "(11-21)", "contact_strains_percent": [0.3, -6.8], "area_angstrom2": 52.2, "formula": "B73Cu18N74Si10Zr15", "electron_barrier_eV": 3.21, "hole_barrier_eV": 2.57, "interface_energy_J_per_m2": 3.65, "k_mesh": [4, 4, 1], "largest_force_eV_per_angstrom": 0.302, "relaxation_settled": true, "thickest_mixed_layer_angstrom": 0.0, "contact_atoms": 43, "contact_atoms_over_3.6_angstrom_from_the_semiconductors": 24, "structure_from_the_learned_potential": {"lattice_angstrom": [[5.11, 5.11, 0.0], [-5.11, 5.11, 0.0], [0.535, 1.303, 29.408]], "species": ["Cu", "Cu", "Zr", "Zr", "Si", "Si", "Cu", "Cu", "Cu", "Cu", "Zr", "Zr", "Zr", "Si", "Si", "N", "N", "N", "N", "B", "B", "B", "B", "B", "B", "B", "B", "N", "N", "N", "N", "N", "N", "N", "N", "B", "B", "B", "B", "B", "B", "B", "B", "N", "N", "N", "N", "N", "N", "N", "N", "B", "B", "B", "B", "B", "B", "B", "B", "N", "N", "N", "N", "N", "N", "N", "N", "B", "B", "B", "B", "B", "B", "B", "B", "N", "N", "N", "N", "N", "N", "N", "N", "B", "B", "B", "B", "B", "B", "B", "B", "N", "N", "N", "N", "N", "N", "N", "N", "B", "B", "B", "B", "B", "B", "B", "B", "N", "N", "N", "N", "N", "N", "N", "N", "B", "B", "B", "B", "B", "B", "B", "B", "N", "N", "N", "N", "N", "N", "N", "N", "B", "B", "B", "B", "B", "B", "B", "B", "N", "N", "N", "N", "N", "N", "N", "N", "B", "B", "B", "B", "B", "B", "B", "B", "N", "N", "N", "N", "N", "N", "B", "Zr", "Cu", "Cu", "Zr", "Si", "Zr", "Si", "Cu", "Cu", "Zr", "Cu", "Cu", "Zr", "Zr", "Si", "Si", "Cu", "Cu", "Zr", "Cu", "Cu", "Zr", "Zr", "Si", "Si", "Cu", "Cu", "Zr"], "cartesian_positions_angstrom": [[-1.231, 2.564, -12.444], [-1.228, 5.099, -12.433], [1.591, 1.797, -11.837], [1.595, 5.875, -11.84], [4.281, 5.538, -11.623], [-0.83, 7.239, -11.618], [-2.328, 3.828, -10.8], [0.214, 3.834, -10.534], [-4.263, 5.052, -10.026], [0.848, 7.724, -10.021], [3.137, 3.832, -9.629], [-1.554, 5.768, -9.344], [-1.548, 1.894, -9.343], [1.093, 2.113, -8.82], [1.088, 5.558, -8.817], [1.416, 7.423, -8.109], [-3.7, 5.345, -8.109], [-1.185, 7.569, -8.103], [3.933, 5.201, -8.101], [0.083, 7.628, -7.261], [-5.024, 5.139, -7.252], [-2.389, 7.659, -7.215], [2.724, 5.111, -7.216], [-0.317, 2.528, -7.202], [-0.325, 5.137, -7.208], [2.602, 7.63, -7.139], [-2.514, 5.142, -7.138], [-0.06, 3.837, -6.395], [0.047, 8.936, -6.357], [2.556, 3.829, -6.363], [-2.563, 3.83, -6.303], [-0.009, 6.368, -6.291], [-0.014, 1.292, -6.291], [2.57, 6.352, -6.27], [-2.544, 6.42, -6.265], [1.262, 3.837, -5.457], [-1.249, 8.944, -5.422], [1.272, 8.936, -5.408], [1.276, 6.36, -5.399], [-1.298, 3.837, -5.395], [1.268, 1.308, -5.4], [3.841, 6.366, -5.368], [-1.268, 6.407, -5.368], [1.278, 5.092, -4.521], [1.275, 7.653, -4.51], [1.273, 2.579, -4.52], [-3.841, 5.115, -4.514], [-1.28, 2.558, -4.506], [-1.274, 5.11, -4.499], [-1.271, 7.681, -4.503], [3.838, 5.093, -4.504], [5.11, 5.104, -3.602], [-0.002, 2.562, -3.605], [-2.56, 2.56, -3.605], [-2.558, 5.105, -3.607], [2.553, 2.566, -3.606], [2.555, 5.101, -3.606], [0.007, 5.106, -3.604], [0.007, 7.67, -3.604], [0.0, 1.278, -2.71], [0.0, 3.832, -2.71], [-2.555, 3.832, -2.71], [-2.555, 6.387, -2.71], [2.555, 3.832, -2.71], [2.555, 6.387, -2.71], [0.0, 6.387, -2.71], [0.0, 8.942, -2.71], [-3.832, 3.832, -1.807], [1.278, 1.278, -1.807], [3.832, 6.387, -1.807], [-1.278, 3.832, -1.807], [-1.278, 6.387, -1.807], [3.832, 3.832, -1.807], [1.278, 3.832, -1.807], [1.278, 6.387, -1.807], [-3.832, 5.11, -0.903], [1.278, 2.555, -0.903], [-1.278, 2.555, -0.903], [-1.278, 5.11, -0.903], [-1.278, 7.665, -0.903], [3.832, 5.11, -0.903], [1.278, 5.11, -0.903], [1.278, 7.665, -0.903], [-2.555, 2.555, 0.0], [-2.555, 5.11, 0.0], [5.11, 5.11, 0.0], [0.0, 2.555, 0.0], [0.0, 5.11, 0.0], [0.0, 7.665, 0.0], [2.555, 2.555, 0.0], [2.555, 5.11, 0.0], [-2.555, 3.832, 0.903], [-2.555, 6.387, 0.903], [0.0, 1.278, 0.903], [0.0, 3.832, 0.903], [0.0, 6.387, 0.903], [0.0, 8.942, 0.903], [2.555, 3.832, 0.903], [2.555, 6.387, 0.903], [3.832, 6.387, 1.807], [-1.278, 3.832, 1.807], [-3.832, 3.832, 1.807], [1.278, 1.278, 1.807], [1.278, 3.832, 1.807], [1.278, 6.387, 1.807], [-1.278, 6.387, 1.807], [3.832, 3.832, 1.807], [-1.278, 2.555, 2.71], [-1.278, 5.11, 2.71], [-3.832, 5.11, 2.71], [1.278, 2.555, 2.71], [1.278, 5.11, 2.71], [1.278, 7.665, 2.71], [-1.278, 7.665, 2.71], [3.832, 5.11, 2.71], [5.113, 5.107, 3.604], [0.0, 2.566, 3.606], [2.556, 7.661, 3.613], [-2.553, 5.107, 3.608], [2.553, 2.549, 3.598], [2.551, 5.116, 3.601], [0.002, 5.115, 3.603], [0.004, 7.651, 3.615], [2.564, 3.833, 4.501], [0.001, 1.285, 4.507], [0.004, 8.933, 4.514], [2.562, 6.386, 4.516], [-2.571, 6.38, 4.507], [0.001, 6.367, 4.519], [0.005, 3.855, 4.518], [-2.557, 3.832, 4.519], [-1.279, 8.91, 5.38], [-1.269, 1.289, 5.386], [1.267, 1.28, 5.4], [-1.285, 6.357, 5.4], [1.301, 3.87, 5.405], [1.281, 8.914, 5.41], [-1.285, 3.862, 5.405], [1.288, 6.374, 5.434], [3.849, 5.131, 6.269], [-1.299, 7.613, 6.273], [1.277, 2.562, 6.315], [-3.865, 5.111, 6.313], [-1.256, 2.559, 6.335], [1.276, 7.655, 6.34], [-1.298, 5.105, 6.349], [1.324, 5.112, 6.359], [0.02, 2.835, 7.055], [-0.034, 10.055, 7.077], [-0.047, 7.563, 7.212], [-2.527, 7.655, 7.236], [-2.596, 5.106, 7.273], [-2.535, 2.577, 7.299], [0.034, 5.112, 7.289], [2.633, 5.128, 7.301], [2.888, 3.814, 8.09], [0.1, 3.784, 8.119], [0.022, 6.35, 8.132], [-2.74, 6.439, 8.145], [-2.696, 3.83, 8.165], [2.733, 6.417, 8.182], [-0.603, 8.969, 8.246], [-3.968, 5.145, 9.401], [-1.307, 3.816, 9.598], [-1.36, 6.423, 9.61], [1.239, 7.156, 9.66], [-1.195, 1.404, 9.699], [1.363, 3.112, 9.709], [-0.976, 8.778, 10.24], [0.012, 5.134, 11.333], [-2.461, 5.145, 11.44], [2.827, 5.182, 11.896], [0.561, 9.051, 11.999], [0.574, 1.238, 12.008], [-1.68, 2.939, 12.333], [-1.707, 7.326, 12.42], [0.96, 6.897, 12.63], [0.967, 3.403, 12.617], [4.489, 5.141, 13.852], [-3.185, 5.124, 13.858], [-0.324, 5.136, 14.271], [2.428, 6.363, 14.507], [2.429, 3.917, 14.511], [0.196, 8.135, 15.013], [0.2, 2.145, 15.0], [-2.212, 6.88, 15.175], [-2.208, 3.388, 15.154], [1.287, 5.138, 16.294], [3.832, 5.136, 16.439], [-3.507, 5.134, 16.779]]}, "structure_relaxed_in_r2scan": {"lattice_angstrom": [[5.11, 5.11, 0.0], [-5.11, 5.11, 0.0], [0.713, 1.224, 29.462]], "species": ["Cu", "Cu", "Zr", "Zr", "Si", "Si", "Cu", "Cu", "Cu", "Cu", "Zr", "Zr", "Zr", "Si", "Si", "N", "N", "N", "N", "B", "B", "B", "B", "B", "B", "B", "B", "N", "N", "N", "N", "N", "N", "N", "N", "B", "B", "B", "B", "B", "B", "B", "B", "N", "N", "N", "N", "N", "N", "N", "N", "B", "B", "B", "B", "B", "B", "B", "B", "N", "N", "N", "N", "N", "N", "N", "N", "B", "B", "B", "B", "B", "B", "B", "B", "N", "N", "N", "N", "N", "N", "N", "N", "B", "B", "B", "B", "B", "B", "B", "B", "N", "N", "N", "N", "N", "N", "N", "N", "B", "B", "B", "B", "B", "B", "B", "B", "N", "N", "N", "N", "N", "N", "N", "N", "B", "B", "B", "B", "B", "B", "B", "B", "N", "N", "N", "N", "N", "N", "N", "N", "B", "B", "B", "B", "B", "B", "B", "B", "N", "N", "N", "N", "N", "N", "N", "N", "B", "B", "B", "B", "B", "B", "B", "B", "N", "N", "N", "N", "N", "N", "B", "Zr", "Cu", "Cu", "Zr", "Si", "Zr", "Si", "Cu", "Cu", "Zr", "Cu", "Cu", "Zr", "Zr", "Si", "Si", "Cu", "Cu", "Zr", "Cu", "Cu", "Zr", "Zr", "Si", "Si", "Cu", "Cu", "Zr"], "cartesian_positions_angstrom": [[-1.232, 2.56, -12.485], [-1.235, 5.106, -12.47], [1.557, 1.818, -11.833], [1.559, 5.852, -11.828], [4.272, 5.54, -11.661], [-0.843, 7.242, -11.648], [-2.292, 3.83, -10.806], [0.175, 3.834, -10.535], [-4.287, 5.036, -10.044], [0.823, 7.742, -10.04], [3.13, 3.835, -9.627], [-1.607, 5.772, -9.32], [-1.608, 1.897, -9.32], [1.082, 2.107, -8.806], [1.083, 5.562, -8.806], [1.424, 7.417, -8.136], [-3.685, 5.362, -8.138], [-1.195, 7.578, -8.105], [3.916, 5.202, -8.106], [0.063, 7.636, -7.273], [-5.047, 5.149, -7.273], [-2.417, 7.66, -7.224], [2.693, 5.123, -7.224], [-0.284, 2.524, -7.199], [-0.286, 5.143, -7.199], [2.589, 7.635, -7.138], [-2.52, 5.146, -7.138], [-0.057, 3.834, -6.396], [0.06, 8.947, -6.371], [2.562, 3.837, -6.366], [-2.567, 3.836, -6.309], [-0.014, 6.382, -6.303], [-0.008, 1.291, -6.299], [2.559, 6.359, -6.276], [-2.546, 6.422, -6.277], [1.265, 3.831, -5.472], [-1.247, 8.949, -5.447], [1.274, 8.947, -5.416], [1.265, 6.355, -5.412], [-1.302, 3.833, -5.405], [1.271, 1.314, -5.41], [3.837, 6.368, -5.391], [-1.272, 6.408, -5.383], [1.272, 5.086, -4.526], [1.271, 7.656, -4.52], [1.271, 2.58, -4.522], [-3.84, 5.126, -4.514], [-1.283, 2.555, -4.507], [-1.281, 5.107, -4.503], [-1.267, 7.686, -4.516], [3.84, 5.1, -4.517], [5.109, 5.107, -3.61], [-0.003, 2.561, -3.613], [-2.565, 2.554, -3.612], [-2.564, 5.111, -3.61], [2.555, 2.566, -3.617], [2.555, 5.099, -3.618], [-0.0, 5.104, -3.612], [0.005, 7.668, -3.61], [0.0, 1.278, -2.71], [0.0, 3.832, -2.71], [-2.555, 3.832, -2.71], [-2.555, 6.387, -2.71], [2.555, 3.832, -2.71], [2.555, 6.387, -2.71], [0.0, 6.387, -2.71], [0.0, 8.942, -2.71], [-3.832, 3.832, -1.807], [1.278, 1.278, -1.807], [3.832, 6.387, -1.807], [-1.278, 3.832, -1.807], [-1.278, 6.387, -1.807], [3.832, 3.832, -1.807], [1.278, 3.832, -1.807], [1.278, 6.387, -1.807], [-3.832, 5.11, -0.903], [1.278, 2.555, -0.903], [-1.278, 2.555, -0.903], [-1.278, 5.11, -0.903], [-1.278, 7.665, -0.903], [3.832, 5.11, -0.903], [1.278, 5.11, -0.903], [1.278, 7.665, -0.903], [-2.555, 2.555, 0.0], [-2.555, 5.11, 0.0], [5.11, 5.11, 0.0], [0.0, 2.555, 0.0], [0.0, 5.11, 0.0], [0.0, 7.665, 0.0], [2.555, 2.555, 0.0], [2.555, 5.11, 0.0], [-2.555, 3.832, 0.903], [-2.555, 6.387, 0.903], [0.0, 1.278, 0.903], [0.0, 3.832, 0.903], [0.0, 6.387, 0.903], [0.0, 8.942, 0.903], [2.555, 3.832, 0.903], [2.555, 6.387, 0.903], [3.832, 6.387, 1.807], [-1.278, 3.832, 1.807], [-3.832, 3.832, 1.807], [1.278, 1.278, 1.807], [1.278, 3.832, 1.807], [1.278, 6.387, 1.807], [-1.278, 6.387, 1.807], [3.832, 3.832, 1.807], [-1.278, 2.555, 2.71], [-1.278, 5.11, 2.71], [-3.832, 5.11, 2.71], [1.278, 2.555, 2.71], [1.278, 5.11, 2.71], [1.278, 7.665, 2.71], [-1.278, 7.665, 2.71], [3.832, 5.11, 2.71], [5.11, 5.108, 3.613], [0.002, 2.557, 3.613], [2.558, 7.662, 3.618], [-2.558, 5.108, 3.612], [2.549, 2.549, 3.61], [2.556, 5.114, 3.611], [0.002, 5.118, 3.616], [0.002, 7.651, 3.617], [2.553, 3.834, 4.503], [-0.004, 1.286, 4.511], [0.005, 8.93, 4.509], [2.554, 6.39, 4.523], [-2.571, 6.375, 4.514], [0.004, 6.374, 4.526], [0.0, 3.848, 4.519], [-2.561, 3.832, 4.517], [-1.29, 8.914, 5.381], [-1.266, 1.292, 5.409], [1.254, 1.277, 5.412], [-1.289, 6.36, 5.42], [1.295, 3.869, 5.414], [1.281, 8.914, 5.412], [-1.29, 3.869, 5.42], [1.287, 6.389, 5.456], [3.841, 5.119, 6.275], [-1.306, 7.621, 6.263], [1.276, 2.568, 6.321], [-3.864, 5.097, 6.315], [-1.262, 2.572, 6.343], [1.279, 7.668, 6.341], [-1.292, 5.109, 6.359], [1.308, 5.121, 6.367], [0.011, 2.834, 7.072], [-0.036, 10.006, 7.095], [-0.058, 7.617, 7.195], [-2.532, 7.664, 7.242], [-2.599, 5.116, 7.269], [-2.546, 2.589, 7.314], [0.025, 5.128, 7.309], [2.623, 5.14, 7.298], [2.849, 3.838, 8.084], [0.086, 3.801, 8.129], [0.019, 6.399, 8.129], [-2.739, 6.431, 8.149], [-2.693, 3.851, 8.154], [2.733, 6.421, 8.19], [-0.687, 8.996, 8.29], [-3.955, 5.106, 9.406], [-1.298, 3.816, 9.588], [-1.359, 6.408, 9.59], [1.254, 7.021, 9.718], [-1.181, 1.412, 9.652], [1.378, 3.138, 9.691], [-0.916, 8.69, 10.3], [0.115, 5.075, 11.391], [-2.367, 5.076, 11.428], [2.91, 5.133, 11.915], [0.66, 8.974, 12.002], [0.692, 1.176, 12.07], [-1.584, 2.898, 12.352], [-1.619, 7.232, 12.454], [1.073, 6.838, 12.704], [1.084, 3.341, 12.655], [4.587, 5.05, 13.819], [-3.055, 5.036, 13.903], [-0.167, 5.062, 14.334], [2.558, 6.296, 14.555], [2.559, 3.836, 14.552], [0.331, 8.118, 15.059], [0.336, 1.998, 15.014], [-2.057, 6.803, 15.216], [-2.043, 3.309, 15.202], [1.448, 5.061, 16.334], [3.99, 5.062, 16.466], [-3.304, 5.052, 16.854]]}}, {"contact_face": "(11-21)", "contact_strains_percent": [0.3, -6.8], "area_angstrom2": 52.2, "formula": "B76Cu18N76Si10Zr16", "electron_barrier_eV": 3.27, "hole_barrier_eV": 2.51, "interface_energy_J_per_m2": 4.18, "rough_electron_barriers_at_the_semiconductors_upper_and_lower_faces_from_the_field_in_its_middle_eV": [2.8, 3.74], "k_mesh": [4, 4, 1], "largest_force_eV_per_angstrom": 0.338, "relaxation_settled": true, "thickest_mixed_layer_angstrom": 0.0, "contact_atoms": 44, "contact_atoms_over_3.6_angstrom_from_the_semiconductors": 29, "structure_from_the_learned_potential": {"lattice_angstrom": [[5.11, 5.11, 0.0], [-5.11, 5.11, 0.0], [-1.663, -0.918, 30.664]], "species": ["Cu", "Cu", "Zr", "Zr", "Si", "Si", "Cu", "Cu", "Si", "Zr", "Cu", "Si", "Cu", "Zr", "Zr", "Zr", "B", "B", "B", "B", "N", "N", "N", "N", "N", "N", "N", "N", "B", "B", "B", "B", "B", "B", "B", "B", "N", "N", "N", "N", "N", "N", "N", "N", "B", "B", "B", "B", "B", "B", "B", "B", "N", "N", "N", "N", "N", "N", "N", "N", "B", "B", "B", "B", "B", "B", "B", "B", "N", "N", "N", "N", "N", "N", "N", "N", "B", "B", "B", "B", "B", "B", "B", "B", "N", "N", "N", "N", "N", "N", "N", "N", "B", "B", "B", "B", "B", "B", "B", "B", "N", "N", "N", "N", "N", "N", "N", "N", "B", "B", "B", "B", "B", "B", "B", "B", "N", "N", "N", "N", "N", "N", "N", "N", "B", "B", "B", "B", "B", "B", "B", "B", "N", "N", "N", "N", "N", "N", "N", "N", "B", "B", "B", "B", "B", "B", "B", "B", "N", "N", "N", "N", "N", "N", "N", "N", "B", "B", "B", "B", "B", "B", "B", "B", "N", "N", "N", "N", "Cu", "Zr", "Cu", "Si", "Zr", "Zr", "Si", "Cu", "Cu", "Zr", "Cu", "Cu", "Zr", "Zr", "Si", "Si", "Cu", "Cu", "Zr", "Cu", "Cu", "Zr", "Zr", "Si", "Si", "Cu", "Cu", "Zr"], "cartesian_positions_angstrom": [[-0.5, 1.229, -12.102], [2.17, 6.246, -11.963], [0.403, 4.025, -11.452], [-3.984, 4.173, -11.322], [-3.293, 6.743, -11.317], [0.027, 6.78, -11.163], [-1.909, 2.784, -10.288], [3.38, 5.195, -10.012], [-0.035, 1.576, -9.858], [-1.496, 5.464, -9.413], [1.81, 2.701, -9.191], [1.193, 7.561, -9.113], [-1.033, 8.194, -8.994], [-4.433, 5.048, -7.877], [1.748, 5.046, -7.882], [-1.306, 2.583, -7.566], [-2.44, 7.689, -7.244], [-0.099, 7.697, -7.187], [-0.432, 5.109, -7.184], [-2.205, 5.104, -7.149], [0.0, 6.406, -6.39], [-2.544, 6.42, -6.372], [-0.036, 1.266, -6.338], [2.59, 6.37, -6.339], [2.56, 3.759, -6.321], [-0.04, 3.913, -6.311], [-0.0, 8.863, -6.284], [-2.534, 3.911, -6.271], [1.229, 1.306, -5.462], [1.337, 6.401, -5.454], [3.833, 6.338, -5.442], [1.26, 3.82, -5.439], [3.829, 3.834, -5.428], [-3.816, 3.814, -5.415], [-1.279, 6.402, -5.384], [-1.283, 3.863, -5.338], [1.29, 5.114, -4.522], [-3.842, 5.122, -4.521], [1.258, 2.554, -4.522], [1.295, 7.658, -4.514], [3.827, 5.088, -4.509], [-1.276, 7.661, -4.511], [-1.271, 5.145, -4.487], [-1.278, 2.552, -4.489], [5.109, 5.106, -3.615], [-0.006, 2.553, -3.604], [-2.551, 2.549, -3.599], [-2.565, 5.119, -3.606], [2.549, 2.558, -3.616], [2.557, 5.105, -3.609], [0.014, 5.118, -3.603], [0.012, 7.664, -3.611], [0.0, 1.278, -2.71], [0.0, 3.832, -2.71], [-2.555, 3.832, -2.71], [-2.555, 6.387, -2.71], [2.555, 3.832, -2.71], [2.555, 6.387, -2.71], [0.0, 6.387, -2.71], [0.0, 8.942, -2.71], [-3.832, 3.832, -1.807], [1.278, 1.278, -1.807], [3.832, 6.387, -1.807], [-1.278, 3.832, -1.807], [-1.278, 6.387, -1.807], [3.832, 3.832, -1.807], [1.278, 3.832, -1.807], [1.278, 6.387, -1.807], [-3.832, 5.11, -0.903], [1.278, 2.555, -0.903], [-1.278, 2.555, -0.903], [-1.278, 5.11, -0.903], [-1.278, 7.665, -0.903], [3.832, 5.11, -0.903], [1.278, 5.11, -0.903], [1.278, 7.665, -0.903], [-2.555, 2.555, 0.0], [-2.555, 5.11, 0.0], [5.11, 5.11, 0.0], [0.0, 2.555, 0.0], [0.0, 5.11, 0.0], [0.0, 7.665, 0.0], [2.555, 2.555, 0.0], [2.555, 5.11, 0.0], [-2.555, 3.832, 0.903], [-2.555, 6.387, 0.903], [0.0, 1.278, 0.903], [0.0, 3.832, 0.903], [0.0, 6.387, 0.903], [0.0, 8.942, 0.903], [2.555, 3.832, 0.903], [2.555, 6.387, 0.903], [3.832, 6.387, 1.807], [-1.278, 3.832, 1.807], [-3.832, 3.832, 1.807], [1.278, 1.278, 1.807], [1.278, 3.832, 1.807], [1.278, 6.387, 1.807], [-1.278, 6.387, 1.807], [3.832, 3.832, 1.807], [-1.278, 2.555, 2.71], [-1.278, 5.11, 2.71], [-3.832, 5.11, 2.71], [1.278, 2.555, 2.71], [1.278, 5.11, 2.71], [1.278, 7.665, 2.71], [-1.278, 7.665, 2.71], [3.832, 5.11, 2.71], [5.11, 5.113, 3.608], [0.002, 2.554, 3.605], [2.553, 7.664, 3.606], [-2.55, 5.109, 3.604], [2.556, 2.558, 3.609], [2.553, 5.114, 3.608], [-0.0, 5.111, 3.608], [0.002, 7.669, 3.61], [-0.002, 8.95, 4.513], [0.001, 3.829, 4.508], [2.556, 3.838, 4.51], [-2.556, 3.833, 4.507], [-0.002, 6.39, 4.516], [0.003, 1.278, 4.512], [2.546, 6.389, 4.521], [-2.545, 6.384, 4.509], [1.277, 3.837, 5.402], [3.83, 3.845, 5.407], [-3.83, 3.839, 5.408], [-3.818, 6.378, 5.405], [-1.277, 3.838, 5.399], [3.828, 6.384, 5.411], [-1.268, 6.386, 5.417], [1.263, 6.391, 5.42], [1.287, 2.556, 6.289], [-1.288, 2.566, 6.296], [-3.819, 5.1, 6.326], [-1.266, 7.679, 6.319], [1.27, 7.68, 6.329], [3.812, 5.103, 6.318], [1.266, 5.108, 6.329], [-1.252, 5.102, 6.326], [0.0, 2.529, 7.132], [2.562, 2.58, 7.166], [-2.563, 2.57, 7.186], [-0.009, 10.21, 7.195], [0.004, 7.734, 7.2], [2.522, 5.097, 7.216], [-2.508, 5.091, 7.209], [0.004, 5.074, 7.243], [-0.02, 1.291, 8.016], [-2.525, 6.38, 8.073], [2.526, 6.386, 8.099], [0.004, 3.748, 8.128], [2.522, 3.83, 8.134], [0.004, 8.973, 8.149], [-2.501, 3.832, 8.164], [0.006, 6.369, 8.196], [1.24, 1.346, 8.884], [-1.298, 6.685, 8.895], [-1.271, 1.38, 8.955], [1.307, 6.651, 8.96], [-1.232, 3.398, 8.999], [1.257, 3.454, 9.01], [3.788, 3.911, 9.063], [-3.763, 3.911, 9.113], [-3.826, 5.283, 9.883], [-1.394, 7.717, 9.902], [3.769, 5.268, 9.93], [1.42, 7.692, 9.97], [0.099, 4.174, 10.692], [1.862, 2.009, 11.072], [2.228, 4.913, 11.106], [-0.007, 0.006, 11.199], [-1.742, 2.283, 11.314], [-0.044, 7.212, 11.538], [-1.682, 5.017, 11.785], [1.662, 3.623, 13.039], [1.725, 6.083, 13.193], [-3.433, 3.973, 13.492], [0.456, 1.543, 13.509], [-2.166, 6.666, 13.629], [3.86, 4.444, 13.987], [-0.45, 4.426, 14.154], [-1.659, 2.038, 14.273], [-0.039, 7.142, 14.364], [-3.33, 5.538, 15.496], [1.744, 2.955, 15.506], [1.74, 5.855, 15.996], [-2.168, 3.44, 16.201], [0.499, 8.613, 16.154], [-1.24, 6.351, 16.754], [-0.362, 1.243, 16.608], [3.468, 3.929, 16.784], [-0.008, 3.93, 16.83], [1.613, 7.483, 18.021], [-3.33, 4.844, 18.035], [1.716, 2.693, 18.499]]}, "structure_relaxed_in_r2scan": {"lattice_angstrom": [[5.11, 5.11, 0.0], [-5.11, 5.11, 0.0], [-1.592, -0.887, 30.699]], "species": ["Cu", "Cu", "Zr", "Zr", "Si", "Si", "Cu", "Cu", "Si", "Zr", "Cu", "Si", "Cu", "Zr", "Zr", "Zr", "B", "B", "B", "B", "N", "N", "N", "N", "N", "N", "N", "N", "B", "B", "B", "B", "B", "B", "B", "B", "N", "N", "N", "N", "N", "N", "N", "N", "B", "B", "B", "B", "B", "B", "B", "B", "N", "N", "N", "N", "N", "N", "N", "N", "B", "B", "B", "B", "B", "B", "B", "B", "N", "N", "N", "N", "N", "N", "N", "N", "B", "B", "B", "B", "B", "B", "B", "B", "N", "N", "N", "N", "N", "N", "N", "N", "B", "B", "B", "B", "B", "B", "B", "B", "N", "N", "N", "N", "N", "N", "N", "N", "B", "B", "B", "B", "B", "B", "B", "B", "N", "N", "N", "N", "N", "N", "N", "N", "B", "B", "B", "B", "B", "B", "B", "B", "N", "N", "N", "N", "N", "N", "N", "N", "B", "B", "B", "B", "B", "B", "B", "B", "N", "N", "N", "N", "N", "N", "N", "N", "B", "B", "B", "B", "B", "B", "B", "B", "N", "N", "N", "N", "Cu", "Zr", "Cu", "Si", "Zr", "Zr", "Si", "Cu", "Cu", "Zr", "Cu", "Cu", "Zr", "Zr", "Si", "Si", "Cu", "Cu", "Zr", "Cu", "Cu", "Zr", "Zr", "Si", "Si", "Cu", "Cu", "Zr"], "cartesian_positions_angstrom": [[-0.589, 1.281, -12.094], [2.058, 6.296, -11.943], [0.29, 4.025, -11.514], [-4.068, 4.186, -11.33], [-3.377, 6.757, -11.385], [-0.096, 6.786, -11.145], [-1.919, 2.789, -10.277], [3.381, 5.252, -9.996], [-0.02, 1.63, -9.842], [-1.612, 5.404, -9.401], [1.889, 2.726, -9.26], [1.241, 7.547, -9.102], [-0.942, 8.172, -9.175], [-4.519, 5.014, -7.908], [1.808, 5.032, -7.87], [-1.268, 2.578, -7.516], [-2.381, 7.678, -7.239], [-0.154, 7.681, -7.178], [-0.41, 5.11, -7.203], [-2.26, 5.113, -7.132], [-0.016, 6.395, -6.392], [-2.529, 6.42, -6.357], [-0.024, 1.262, -6.337], [2.59, 6.377, -6.336], [2.572, 3.748, -6.324], [-0.038, 3.907, -6.317], [-0.007, 8.847, -6.288], [-2.534, 3.901, -6.272], [1.241, 1.301, -5.466], [1.33, 6.403, -5.463], [3.837, 6.317, -5.441], [1.268, 3.818, -5.45], [3.83, 3.838, -5.431], [-3.824, 3.812, -5.426], [-1.282, 6.415, -5.384], [-1.281, 3.861, -5.344], [1.282, 5.111, -4.539], [-3.837, 5.115, -4.532], [1.263, 2.559, -4.533], [1.29, 7.657, -4.518], [3.833, 5.089, -4.509], [-1.281, 7.668, -4.501], [-1.276, 5.138, -4.49], [-1.276, 2.552, -4.501], [5.114, 5.108, -3.623], [-0.003, 2.551, -3.619], [-2.548, 2.547, -3.616], [-2.564, 5.12, -3.612], [2.545, 2.554, -3.617], [2.553, 5.107, -3.624], [0.009, 5.119, -3.614], [0.004, 7.663, -3.616], [0.0, 1.278, -2.71], [0.0, 3.832, -2.71], [-2.555, 3.832, -2.71], [-2.555, 6.387, -2.71], [2.555, 3.832, -2.71], [2.555, 6.387, -2.71], [0.0, 6.387, -2.71], [0.0, 8.942, -2.71], [-3.832, 3.832, -1.807], [1.278, 1.278, -1.807], [3.832, 6.387, -1.807], [-1.278, 3.832, -1.807], [-1.278, 6.387, -1.807], [3.832, 3.832, -1.807], [1.278, 3.832, -1.807], [1.278, 6.387, -1.807], [-3.832, 5.11, -0.903], [1.278, 2.555, -0.903], [-1.278, 2.555, -0.903], [-1.278, 5.11, -0.903], [-1.278, 7.665, -0.903], [3.832, 5.11, -0.903], [1.278, 5.11, -0.903], [1.278, 7.665, -0.903], [-2.555, 2.555, 0.0], [-2.555, 5.11, 0.0], [5.11, 5.11, 0.0], [0.0, 2.555, 0.0], [0.0, 5.11, 0.0], [0.0, 7.665, 0.0], [2.555, 2.555, 0.0], [2.555, 5.11, 0.0], [-2.555, 3.832, 0.903], [-2.555, 6.387, 0.903], [0.0, 1.278, 0.903], [0.0, 3.832, 0.903], [0.0, 6.387, 0.903], [0.0, 8.942, 0.903], [2.555, 3.832, 0.903], [2.555, 6.387, 0.903], [3.832, 6.387, 1.807], [-1.278, 3.832, 1.807], [-3.832, 3.832, 1.807], [1.278, 1.278, 1.807], [1.278, 3.832, 1.807], [1.278, 6.387, 1.807], [-1.278, 6.387, 1.807], [3.832, 3.832, 1.807], [-1.278, 2.555, 2.71], [-1.278, 5.11, 2.71], [-3.832, 5.11, 2.71], [1.278, 2.555, 2.71], [1.278, 5.11, 2.71], [1.278, 7.665, 2.71], [-1.278, 7.665, 2.71], [3.832, 5.11, 2.71], [5.11, 5.112, 3.606], [0.001, 2.55, 3.606], [2.553, 7.664, 3.61], [-2.553, 5.108, 3.605], [2.556, 2.55, 3.609], [2.553, 5.11, 3.615], [-0.001, 5.102, 3.612], [0.001, 7.666, 3.61], [-0.002, 8.948, 4.507], [0.002, 3.821, 4.512], [2.554, 3.828, 4.512], [-2.553, 3.835, 4.508], [-0.004, 6.387, 4.514], [0.004, 1.273, 4.513], [2.541, 6.39, 4.523], [-2.544, 6.38, 4.513], [1.276, 3.829, 5.41], [3.833, 3.841, 5.408], [-3.833, 3.835, 5.406], [-3.819, 6.371, 5.407], [-1.277, 3.827, 5.405], [3.825, 6.376, 5.409], [-1.267, 6.38, 5.42], [1.26, 6.382, 5.427], [1.287, 2.546, 6.292], [-1.281, 2.552, 6.298], [-3.82, 5.092, 6.322], [-1.265, 7.675, 6.314], [1.278, 7.676, 6.328], [3.819, 5.101, 6.32], [1.259, 5.102, 6.332], [-1.262, 5.096, 6.322], [0.001, 2.538, 7.163], [2.564, 2.572, 7.181], [-2.558, 2.556, 7.212], [-0.005, 10.21, 7.22], [0.01, 7.715, 7.222], [2.522, 5.093, 7.231], [-2.515, 5.087, 7.221], [-0.006, 5.084, 7.252], [-0.011, 1.293, 8.047], [-2.524, 6.374, 8.077], [2.532, 6.373, 8.113], [0.001, 3.764, 8.13], [2.532, 3.824, 8.131], [0.004, 8.969, 8.161], [-2.51, 3.828, 8.156], [0.002, 6.376, 8.183], [1.258, 1.333, 8.89], [-1.299, 6.674, 8.883], [-1.271, 1.346, 8.96], [1.312, 6.59, 9.018], [-1.233, 3.471, 9.022], [1.256, 3.531, 9.022], [3.789, 3.897, 9.078], [-3.762, 3.908, 9.116], [-3.793, 5.298, 9.912], [-1.401, 7.696, 9.892], [3.787, 5.255, 9.959], [1.408, 7.718, 9.949], [-0.035, 4.24, 10.692], [1.85, 2.051, 11.062], [2.08, 4.998, 10.988], [0.014, 0.004, 11.216], [-1.78, 2.308, 11.272], [-0.028, 7.2, 11.503], [-1.753, 5.053, 11.896], [1.635, 3.681, 13.008], [1.713, 6.121, 13.189], [-3.478, 3.961, 13.526], [0.415, 1.54, 13.469], [-2.223, 6.72, 13.65], [3.806, 4.427, 14.068], [-0.454, 4.422, 14.203], [-1.681, 2.048, 14.303], [-0.068, 7.134, 14.369], [-3.34, 5.561, 15.493], [1.725, 2.991, 15.573], [1.72, 5.906, 16.023], [-2.181, 3.478, 16.245], [0.47, 8.634, 16.174], [-1.297, 6.396, 16.787], [-0.346, 1.277, 16.617], [3.438, 3.994, 16.848], [-0.023, 3.986, 16.878], [1.561, 7.528, 18.046], [-3.367, 4.892, 18.025], [1.704, 2.784, 18.6]]}}], "notes_on_the_results": {"notes": ["the search could add or remove atoms at the chemical potentials given, as if from a reservoir, and the interface energy includes what that gained; had the two crystals been their only source, with pure elements left over, the same cells would give 4.24 J/m², or less if those elements reacted in turn"]}, "run_times": ["structure search with the learned potential PET-MAD, 2 runs (190 to 196 atoms): 1,004 to 1,024 s each on 16 vCPUs (Intel Xeon).", "r²SCAN relaxation in our DFT code, 2 runs (190 to 196 atoms): 300 to 306 s each on 16 vCPUs (AMD EPYC, Intel Xeon).", "r²SCAN single point in our DFT code (190 atoms): 877 s on 16 vCPUs (Intel Xeon).", "r²SCAN single point in our DFT code (196 atoms): 166 s on 16 vCPUs (AMD EPYC)."]}